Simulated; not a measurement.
{"formula": "Pt5TlP", "space_group": "P4/mmm", "property": "orbital make-up of the electronic states", "method": {"name": "r²SCAN, with Löwdin's projections of the states", "program": "our DFT code", "known_error": "In our tests on 61 crystals, our DFT code and VASP agreed within 0.05 eV on a centre and 1 point on a share nine times in ten, but another choice of orbitals often changes a share by 10 to 60% of itself, and typically moves a centre by 0.1 eV, or by 0.3 for an early metal's d and 0.7 for a metal's p."}, "notes": ["Our DFT code projects the states on free atoms' orbitals, made orthogonal by Löwdin's method, and our own script averages over energy, so counts and shares are approximate.", "A shell's centre is the mean energy of the middle 80% of its filled states, over all its element's atoms, and its marks are the means around their 10% and 90% points. Its count includes its share of the bonds, so a formally empty shell has one too.", "Energies are from the Fermi level, and states are counted down to −12 eV, or −17 for Tl 6s, Tl 6p and P 3p. A shell may have gaps between its marks, so its centre is a mean and needn't be a level. Weight in a distant band can pull a mark far out, and the centre too.", "Densities of states are of both spins, and are converged to about 5%, except beside narrow peaks and in dips. Those at the Fermi level are averaged over about 0.1 eV, so beside a steep edge they take in its tail.", "The rest of the states lies in shells that aren't named, such as most elements' outer s, or in no orbital, as between the atoms. Most metals' empty p shells aren't projected on, so their neighbours' counts and shares take in part of that weight.", "These states are calculated without spin–orbit coupling, which would split Pt 5d and Tl 6p."], "values": {"filled_shells": {"Pt 5d": {"electrons_per_atom": 8.9, "centre_eV": -3.46, "lower_mark_eV": -6.1, "upper_mark_eV": -1.3}, "Tl 6s": {"electrons_per_atom": 1.3, "centre_eV": -7.65, "lower_mark_eV": -9.8, "upper_mark_eV": -1.4}, "Tl 6p": {"electrons_per_atom": 2.1, "centre_eV": -4.64, "lower_mark_eV": -7.8, "upper_mark_eV": -1.6}, "P 3p": {"electrons_per_atom": 3.4, "centre_eV": -6.45, "lower_mark_eV": -8.3, "upper_mark_eV": -1.8}}, "states_at_the_fermi_level_per_eV_per_atom": 0.19, "mean_states_per_eV_per_atom_in_ranges_from_the_fermi_level": {"−1.5 to 0 eV": 0.61, "−0.3 to 0 eV": 0.2, "0 to 0.3 eV": 0.19, "0 to 1.5 eV": 0.37}, "shares_at_the_fermi_level_percent": {"Pt 5d": 66, "Tl 6p": 9, "P 3p": 6, "Tl 6s": 5, "the rest": 14}, "states_at_the_fermi_level_per_eV_per_atom_of_its_element": {"Pt 5d": 0.18, "Tl 6s": 0.064, "Tl 6p": 0.12, "P 3p": 0.082}}, "structure": {"cell": {"a": 3.971, "c": 7.153}, "sites": [["Pt", "1a", 0, 0, 0], ["Pt", "4i", 0, 0.5, 0.3032], ["Tl", "1c", 0.5, 0.5, 0], ["P", "1b", 0, 0, 0.5]], "relaxed_in": "r²SCAN", "starting_structure": "a calculated one from the Materials Project"}, "ground_state": {"method": "r²SCAN", "program": "our DFT code", "energy_above_hull_meV_per_atom": 0, "magnetic_order": "none"}, "notes_on_the_results": {"notes": ["Within 1.5 eV of the Fermi level the density of states, per eV and atom and averaged over about 0.1 eV, is highest (1.27) at the lower end of that range. Within 1.5 eV of the Fermi level it is lowest (0.19) at +0.10 eV."]}, "run_times": {"this_property": ["Our DFT code, r²SCAN single point with density of states (7 atoms, 405 k-points, 2,601-point k-mesh for the density of states): 35 s on 4 vCPUs (AMD EPYC)."]}}